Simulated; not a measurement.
{"formula": "Mg2GaBi", "space_group": "P4/mmm", "property": "relaxed structure and formation energy", "method": {"name": "r²SCAN", "program": "our DFT code", "known_error": "On compounds other than oxides and halides in our tests, it missed measured formation enthalpies by 0.06 eV per atom and volumes by 1.6% on average. Its competing phases and elements may have used any of our builds. Put on one zero, their energies agreed within 0.13 meV per atom in nine of ten, but about one magnetic run in fifty ended in another state."}, "notes": ["A learned potential took the relaxation's first steps, and DFT finished it. No distortion of lower symmetry was looked for, except any that an order of spins or orbitals brings, so the crystal may be unstable against one.", "The values with spin–orbit coupling rest on a further run, with no atom moved. All the others leave it out. In our tests on six compounds, our DFT code and VASP differed by 0.01 eV per atom on average in the coupling's effect on the formation energy.", "The hull is built from a list of measured and predicted phases of these elements, in the same method. Most of those were relaxed by a learned potential and then loosely by DFT, which in a few left the potential's cell as it was.", "Without spin–orbit coupling, which lowers free atoms of Tl, Pb, Bi and Po, the cohesive energy is too high.", "The states at the Fermi level are averaged over about 0.1 eV.", "The formation energy is relative to hcp Mg, α-Ga and rhombohedral Bi.", "Our list of phases has no other structure of this formula, so none was compared."], "structure": {"cell": {"a": 4.705, "c": 4.147}, "sites": [["Mg", "2e", 0, 0.5, 0.5], ["Ga", "1a", 0, 0, 0], ["Bi", "1c", 0.5, 0.5, 0]], "relaxed_in": "r²SCAN", "before_relaxation": {"source": "a calculated one from the Alexandria database", "space_group": "P4/mmm", "cell": {"a": 4.667, "c": 4.36}, "sites": [["Mg", "2e", 0, 0.5, 0.5], ["Ga", "1a", 0, 0, 0], ["Bi", "1c", 0.5, 0.5, 0]]}}, "values": {"formation_energy_eV_per_atom": -0.078, "energy_above_hull_meV_per_atom": 181, "cohesive_energy_eV_per_atom": 2.21, "band_gap_eV": 0.0, "states_at_fermi_level_per_eV_per_atom": 0.3, "unenhanced_sommerfeld_coefficient_mJ_per_K2_per_mol_of_atoms": 0.7, "density_g_per_cm3": 5.92, "volume_Å3_per_atom": 22.95, "magnetic_order": "none", "formation_energy_with_spin_orbit_eV_per_atom": -0.058, "band_gap_with_spin_orbit_eV": 0.0, "states_at_fermi_level_with_spin_orbit_per_eV_per_atom": 0.3, "dimensions_of_bonding": 3, "is_polar": false, "nearest_neighbours_Å": {"Mg–Bi": 3.14, "Mg–Ga": 3.14}, "neighbours": {"Mg": "4 Ga at 3.14 Å, 4 Bi at 3.14 Å and 4 Mg at 3.33 Å [cuboctahedron]", "Ga": "8 Mg at 3.14 Å and 4 Bi at 3.33 Å [cuboctahedron]", "Bi": "8 Mg at 3.14 Å and 4 Ga at 3.33 Å [cuboctahedron]"}, "lowest_mixture_of_other_formulas": [{"formula": "Mg3Bi2", "space_group": "Ia-3", "share_of_atoms": 0.625, "formation_energy_eV_per_atom": -0.324, "structure_is_from": "the Materials Project"}, {"formula": "MgGa2", "space_group": "P6_3/mmc", "share_of_atoms": 0.375, "formation_energy_eV_per_atom": -0.149, "structure_is_from": "the Materials Project"}], "energy_above_that_mixture_meV_per_atom": 181}, "notes_on_the_results": {"notes": ["No lower state came from starting with parallel or opposed spins."]}, "run_times": {"relaxation_and_ground_state": ["The learned potential PET-MAD, first guess at the structure, which DFT may not use (4 atoms): 15 s on 4 vCPUs (AMD EPYC).", "Our DFT code, r²SCAN single point, 10 runs: from 4 s (4 atoms, 360 k-points, light settings) to 11 s (8 atoms, 180 k-points, spin-polarised, light settings) on 4 vCPUs (AMD EPYC), summing to 81 s.", "Our DFT code, r²SCAN relaxation (4 atoms, 384 k-points, 8 steps): 14 s on 4 vCPUs (AMD EPYC).", "Our DFT code, r²SCAN relaxation (4 atoms, 2,156 k-points, 5 steps): 10 s on 16 vCPUs (AMD EPYC).", "Our DFT code, r²SCAN single point with band energies (4 atoms, 490 k-points, bands at 229 k-points): 11 s on 4 vCPUs (AMD EPYC).", "Our DFT code, r²SCAN single point with density of states (4 atoms, 1,458 k-points): 12 s on 4 vCPUs (AMD EPYC).", "Our DFT code, r²SCAN+SOC single point with density of states (4 atoms, 1,458 k-points): 16 s on 16 vCPUs (AMD EPYC).", "Together these used 16 vCPU-minutes."]}}